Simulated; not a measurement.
{"formula": "Sm3Au3Bi4", "space_group": "I-43d", "property": "electric field gradients and quadrupole couplings", "method": {"name": "r²SCAN+rVV10", "program": "our DFT code", "known_error": "These runs use's own PAW data, which differ from the ground state's."}, "notes": ["Spin–orbit coupling is left out, which can move the gradients at and beside Au and Bi. In our tests it moved some heavy elements' by next to nothing, and Bi's in Bi₂Se₃ by over half.", "Any hyperfine field from the 4f moments of Sm is left out.", "The remaining notes are on the crystal's structure and ground state.", "Sm is calculated as trivalent, with its 4f electrons held in the core, so their moment and levels are left out. Its PAW file is pslibrary's, regenerated with an added f projector that was set by agreement with VASP.", "Sm's empty 4f level may really lie below the conduction band, and narrow the gap.", "The ground state leaves out spin–orbit coupling, which may narrow or close its gap.", "Without spin–orbit coupling, the gap in r²SCAN+rVV10 of a compound of Pb, Bi or Po can be far wider than the real one, as it is in PbTe and Bi₂Te₃."], "caution": "The crystal's structure or ground state is in some doubt; see the notes after the results.", "values": {"sites": {"Sm": {"Vzz_1e21_V_per_m2": null}, "Au": {"Vzz_1e21_V_per_m2": -0.33, "asymmetry": 0.0, "isotope": "197Au", "quadrupole_coupling_size_MHz": 4.34, "highest_NQR_line_MHz": 2.17}, "Bi": {"Vzz_1e21_V_per_m2": -44.1, "asymmetry": 0.0, "Vzz_axis": "along ⟨111⟩", "isotope": "209Bi", "quadrupole_coupling_size_MHz": 450, "highest_NQR_line_MHz": 75.0}}}, "structure": {"cell": {"a": 10.136}, "sites": [["Sm", "12a", 0.375, 0, 0.25], ["Au", "12b", 0.875, 0, 0.25], ["Bi", "16c", 0.0896, 0.0896, 0.0896]], "relaxed_in": "r²SCAN+rVV10", "starting_structure": "a calculated one from the Materials Project"}, "ground_state": {"method": "r²SCAN+rVV10", "program": "our DFT code", "energy_above_hull_meV_per_atom": 0, "magnetic_order_without_4f_moments": "none"}, "notes_on_the_results": {"notes": ["The gradients are for atoms at rest. Vzz is the tensor's principal value of largest size. A coupling is the size of eQVzz/h, for the isotope's tabulated quadrupole moment Q (Stone, IAEA, INDC(NDS)-0833, 2021, and for Bi arXiv:2503.19488).", "In 10²¹ V/m², Vzz comes out as +4.67 (asymmetry 0.00) at Sm. That isn't given as a value, since the 4f electrons are frozen as a round shell, which leaves out their own gradient.", "Among the atoms of Bi, Vzz lies along 4 different directions.", "By Löwdin's projections in our DFT code, Bi's p orbital along the axis of Vzz holds 1.35 electrons, and the two across it 1.17 each on average. These counts move charge from anions to cations, so they compare only between sites with like neighbours, and to about 0.03 electron. In our tests an imbalance of under 0.2 electron followed the gradient poorly.", "The gradient at Au is less sure than the known error says. Those of linear gold(I) were 11 to 38% too small, and those of square-planar gold(III) up to 1.9 mm/s off, most of all where the measured one is near zero.", "The remaining notes are on the crystal's structure and ground state.", "A further run in VASP shows that spin–orbit coupling may open, close or invert a gap in the ground state."]}, "run_times": {"this_property": ["Our DFT code, r²SCAN+rVV10 single point with electric field gradients (20 atoms, 5×5×5 k-mesh): 73 s on 4 vCPUs (Intel Xeon).", "Our DFT code, r²SCAN+rVV10 single point (20 atoms, 5×5×5 k-mesh): 57 s on 4 vCPUs (AMD EPYC).", "Together these used 8.7 vCPU-minutes."]}}